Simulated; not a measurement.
{"formula": "Tl2Ba2PbCu2O8", "space_group": "I4/mmm", "property": "band gap", "method": {"name": "HSE06, without phonons or spin–orbit coupling, but for the values that name the coupling", "program": "dft", "known_error": "In our tests on nine magnetic oxides of copper, HSE06's gap was always wider than the measured one, by 1.4 eV on average."}, "notes": ["Whether the gap is direct is judged in the zone of the magnetic cell, which is twice as large as the crystal's primitive cell and folds its bands.", "That is with the moments along c, and is only an estimate, since a magnet's band edges may be other states in the two methods.", "The remaining notes are on the crystal's structure and ground state.", "r²SCAN binds monovalent Cu in oxides too weakly against divalent Cu and the metal, by about 0.1 eV for each Cu atom in our test against measurement. So it makes Cu₂O unstable against CuO and Cu, though the real one is stable.", "r²SCAN can choose the wrong magnetic order, or give one to a crystal that really has none."], "caution": "The crystal's structure or ground state is in some doubt; see the notes after the results.", "structure": {"cell": {"a": 3.884, "c": 30.724}, "sites": [["Tl", "4e", 0, 0, 0.2866], ["Ba", "4e", 0, 0, 0.1204], ["Pb", "2a", 0, 0, 0], ["Cu", "4e", 0, 0, 0.4422], ["O", "4e", 0, 0, 0.2204], ["O", "4e", 0, 0, 0.3513], ["O", "8g", 0, 0.5, 0.0593]], "relaxed_in": "r²SCAN", "starting_structure": "a calculated one from the Open Quantum Materials Database"}, "values": {"band_gap_eV": 1.14, "gap_type": "indirect", "least_direct_gap_eV": 1.43, "band_gap_with_spin_orbit_eV": 1.16, "sizes_of_the_largest_moments_within_atomic_spheres_μB": {"Cu": 0.66}}, "ground_state": {"method": "r²SCAN", "program": "dft", "energy_above_hull_meV_per_atom": 54, "band_gap_eV": 0.09, "band_gap_with_spin_orbit_eV": 0.11, "magnetic_order": "antiferromagnetic"}, "notes_on_the_results": {"notes": ["The gap with spin–orbit coupling is HSE06's, plus the 0.02 eV that the coupling adds to the gap in r²SCAN on this structure.", "The coupling changes the ground state's gap by at most a third, and on average narrows its direct gaps by under a third of the least one, so the bands are taken not to be inverted by it.", "The remaining notes are on the crystal's structure and ground state.", "The ground state's band edges weren't searched for again with spin–orbit coupling, so its gap with that may be too wide."]}, "run_times": {"this_property": ["HSE06 single point with band energies, 2 runs (30 atoms, 20 k-points, bands at 5 k-points, spin-polarised): 2.5 to 2.7 min each on 16 vCPUs (Intel Xeon)."]}}